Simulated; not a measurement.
{"formula": "ScTaIr2Sb2", "space_group": "Pmn2_1", "property": "band gap under pressure", "method": {"name": "r²SCAN, from cells of slightly less and more volume with the shape and atoms relaxed, at 0 K", "program": "dft", "known_error": "In our tests of r²SCAN on nine mostly stiff crystals without moments, the gap's dE/d ln V was on average 1.0 eV from the measured one and its dE/dP 7 meV per GPa, though a soft crystal's error per GPa can be many times that."}, "notes": ["The slopes leave out spin–orbit coupling, which can change them.", "The remaining notes are on the crystal's structure and ground state.", "With spin–orbit coupling a gap in r²SCAN is usually too narrow, so it needn't be nearer the real one than the gap without."], "caution": "Some of these results are doubtful; see the notes after them.", "values": {"gap_slope_with_pressure_meV_per_GPa": -3.1, "gap_slope_with_log_volume_eV": 0.5, "least_direct_gap_slope_with_log_volume_eV": -0.05, "hydrostatic_bulk_modulus_GPa": 162}, "structure": {"cell": {"a": 4.419, "b": 8.841, "c": 6.244}, "sites": [["Sc", "2a", 0, 0.1243, 0], ["Ta", "2a", 0, 0.623, 0.013], ["Ir", "2a", 0, 0.3865, 0.2726], ["Ir", "2a", 0, 0.8612, 0.2415], ["Sb", "2a", 0, 0.12, 0.4972], ["Sb", "2a", 0, 0.6315, 0.5181]], "relaxed_in": "r²SCAN", "starting_structure": "a calculated one from the Open Quantum Materials Database"}, "ground_state": {"method": "r²SCAN", "program": "dft", "energy_above_hull_meV_per_atom": 0, "band_gap_eV": 0.86, "band_gap_with_spin_orbit_eV": 0.72, "magnetic_order": "none"}, "notes_on_the_results": {"notes": ["With 2% less and more volume (steps of 0.02 in ln V), and the shape and atoms relaxed, the pressure changes by +3.40 and −3.08 GPa, which is a bulk modulus of 162 GPa. Each 1% of volume changes a by 0.32%, b by 0.35% and c by 0.33%.", "The r²SCAN gap changes by −9 meV when squeezed and by +11 meV when stretched, so dE/d ln V is 0.50 eV and dE/dP is −3.1 meV per GPa.", "The least direct gap changes by +1 meV when squeezed and by −1 meV when stretched, so its dE/d ln V is −0.05 eV and its dE/dP is 0.3 meV per GPa.", "A slope of under 1 eV in the volume is within the method's error, so even its sign is unsure.", "The remaining notes are on the crystal's structure and ground state.", "Without spin–orbit coupling, a narrow gap in r²SCAN of a compound of Sb, Te, Hg or Tl can be too wide as well as too narrow."]}, "run_times": {"this_property": ["r²SCAN relaxation in a fixed cell, 6 runs (12 atoms, 144 k-points): from 13 s (2 steps) to 28 s (5 steps) on 16 vCPUs (AMD EPYC), summing to 2.1 min.", "r²SCAN single point with band energies, 3 runs (12 atoms, 96 k-points, bands at 38 k-points): 33 to 34 s each on 4 vCPUs (AMD EPYC), summing to 1.7 min.", "Together these used 41 vCPU-minutes."]}}